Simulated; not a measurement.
{"formula": "Cs2NaSnSb2", "space_group": "Ibam", "property": "plasma frequency and Fermi velocity", "method": {"name": "r²SCAN+rVV10", "program": "The DFT code and BoltzTraP2 26.3.1", "known_error": "In our tests on 28 metals, its plasma frequencies missed the measured ones by 13% in the median and were mostly too high, most of all in the magnets Fe and FeSn, at 1.7 and 2.6 times the measured."}, "notes": ["BoltzTraP2 interpolated the bands from 1352 irreducible k-points. The sums over the Fermi surface are at 300 K, without spin–orbit coupling. The plasma frequency is Drude's, unscreened. All electrons are taken to have one mean free path λ, which isn't calculated. Correlations that make electrons heavier are left out."], "values": {"plasma_frequency_eV": 1.75, "rms_fermi_velocity_1e5_m_per_s": 4.45, "resistivity_times_mean_free_path_1e-16_ohm_m2": 73.4, "lowest_plasma_frequency_eV": 0.23, "highest_plasma_frequency_eV": 2.66, "resistivity_times_mean_free_path_along_best_axis_1e-16_ohm_m2": 33.0, "resistivity_times_mean_free_path_along_worst_axis_1e-16_ohm_m2": null}, "structure": {"cell": {"a": 7.444, "b": 17.083, "c": 7.449}, "sites": [["Cs", "8j", 0.2353, 0.1723, 0], ["Na", "4a", 0, 0, 0.25], ["Sn", "4b", 0.5, 0, 0.25], ["Sb", "8j", 0.2281, 0.405, 0]], "relaxed_in": "r²SCAN+rVV10", "starting_structure": "a calculated one from the Open Quantum Materials Database"}, "ground_state": {"method": "r²SCAN+rVV10", "program": "dft", "energy_above_hull_meV_per_atom": 0, "magnetic_order": "none"}, "notes_on_the_results": {"notes": ["The plasma frequency is 2.66 eV along c, 1.43 along a and 0.23 along b, with a root mean square of 1.75. On their own k-mesh, these sums have 0.23 states per eV and atom at the Fermi level.", "The resistivity times λ is 33.0 × 10⁻¹⁶ Ω m² along c, 97.3 along a and 3400 along b, with a harmonic mean of 73.4. A product of over 999 isn't given as a value, since it is only rough, and the k-mesh's noise can make it far too low."]}, "run_times": {"this_property": ["r²SCAN+rVV10 single point with band energies, 9 runs (12 atoms, 120 k-points): from 14 s (bands at 34 k-points) to 1.7 min (bands at 1,352 k-points) on 16 vCPUs (Intel Xeon), summing to 6.4 min.", "BoltzTraP2, band interpolation and Boltzmann transport, 5 runs (12 atoms, 2 bands): from 1 s (93 irreducible k-points) to 7 s (1,352 irreducible k-points) on 4 vCPUs (AMD EPYC), summing to 14 s.", "Together these used 1.7 vCPU-hours."]}}